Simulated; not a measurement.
{"formula": "Ni2Ru2Ir5", "space_group": "P-1", "property": "orbital make-up of the electronic states", "method": {"name": "r²SCAN, with Löwdin's projections of the states", "program": "our DFT code", "known_error": "In our tests on 61 crystals, our DFT code and VASP agreed within 0.05 eV on a centre and 1 point on a share nine times in ten, but another choice of orbitals often changes a share by 10 to 60% of itself, and typically moves a centre by 0.1 eV, or by 0.3 for an early metal's d and 0.7 for a metal's p."}, "notes": ["Our DFT code projects the states on free atoms' orbitals, made orthogonal by Löwdin's method, and our own script averages over energy, so counts and shares are approximate.", "A shell's centre is the mean energy of the middle 80% of its filled states, over all its element's atoms, and its marks are the means around their 10% and 90% points. Its count includes its share of the bonds, so a formally empty shell has one too.", "Energies are from the Fermi level, and states are counted down to −12 eV. A shell may have gaps between its marks, so its centre is a mean and needn't be a level. Weight in a distant band can pull a mark far out, and the centre too.", "Densities of states are of both spins, and are converged to about 5%, except beside narrow peaks and in dips. Those at the Fermi level are averaged over about 0.1 eV, so beside a steep edge they take in its tail.", "The rest of the states lies in shells that aren't named, such as most elements' outer s, or in no orbital, as between the atoms. Most metals' empty p shells aren't projected on, so their neighbours' counts and shares take in part of that weight.", "These states are calculated without spin–orbit coupling, which would split Ir 5d."], "values": {"filled_shells": {"Ni 3d": {"electrons_per_atom": 8.8, "centre_eV": -2.09, "lower_mark_eV": -4.3, "upper_mark_eV": -0.7}, "Ru 4d": {"electrons_per_atom": 7.2, "centre_eV": -3.32, "lower_mark_eV": -6.4, "upper_mark_eV": -0.6}, "Ir 5d": {"electrons_per_atom": 7.8, "centre_eV": -3.96, "lower_mark_eV": -6.5, "upper_mark_eV": -1.0}}, "states_at_the_fermi_level_per_eV_per_atom": 1.05, "mean_states_per_eV_per_atom_in_ranges_from_the_fermi_level": {"−1.5 to 0 eV": 1.18, "−0.3 to 0 eV": 1.04, "0 to 0.3 eV": 1.11, "0 to 1.5 eV": 1.03}, "shares_at_the_fermi_level_percent": {"Ir 5d": 48, "Ru 4d": 24, "Ni 3d": 23, "the rest": 5}, "states_at_the_fermi_level_per_eV_per_atom_of_its_element": {"Ni 3d": 1.07, "Ru 4d": 1.16, "Ir 5d": 0.91}}, "structure": {"cell": {"a": 4.589, "b": 4.589, "c": 7.047, "alpha": 71.39, "beta": 71.72, "gamma": 60.13}, "sites": [["Ni", "2i", 0.2236, 0.5563, 0.3315], ["Ru", "2i", 0.3338, 0.3334, 0.0036], ["Ir", "1a", 0, 0, 0], ["Ir", "2i", 0.1065, 0.7761, 0.6689], ["Ir", "2i", 0.4395, 0.1155, 0.667]], "relaxed_in": "r²SCAN", "starting_structure": "a calculated one from the Alexandria database"}, "ground_state": {"method": "r²SCAN", "program": "our DFT code", "energy_above_hull_meV_per_atom": 56, "magnetic_order": "none"}, "notes_on_the_results": {"notes": ["Within 1.5 eV of the Fermi level the density of states, per eV and atom and averaged over about 0.1 eV, is highest (1.62) at the lower end of that range. Within 1.5 eV of the Fermi level it is lowest (0.54) at the upper end of that range."]}, "run_times": {"this_property": ["Our DFT code, r²SCAN single point with density of states (9 atoms, 486 k-points, 2,890-point k-mesh for the density of states): 2.8 min on 16 vCPUs (Intel Xeon)."]}}